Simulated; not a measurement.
{"formula": "Mg2Mo3O8", "space_group": "P6_3mc", "property": "point defect", "of": {"defect": "interstitial H"}, "method": {"name": "r²SCAN supercell at one k-point, searched from several starting structures in PBEsol, corrected for its size, and set against HSE06's band edges", "program": "VASP 6.6.1, with our DFT code for the band edges and the permittivity, our DFT code for the search for higher spins, and pydefect 0.10.1 for the correction", "known_error": "This sort of defect wasn't checked systematically, but donors' levels deeper than 0.1 eV were 0.4 eV from measured ones on average, and anion vacancies' 0.6 eV; formation energies were 0.5 eV off for Schottky and Frenkel pairs, nearly all in halides, and a like calculation of neutral oxygen vacancies was 0.8 eV off."}, "notes": ["Charges from +1 to −1 were calculated, in a supercell of 78 atoms whose images lie 9.9 Å apart. There, at one mean-value k-point, away from Γ, VASP relaxed twelve defect structures with PBEsol, and then, with r²SCAN, the best at each charge that the defect held. A relaxation stops, often at its first step in the second functional, once it is predicted to gain under 4 meV more in the first or 8 meV in the second, and that gain is counted. One that runs out of steps may have up to 50 meV left. The size correction (after Kumagai and Oba) uses a static permittivity of 6.8 to 13.8 by axis.", "The remaining notes are on the crystal's structure and ground state.", "The gap in r²SCAN is typically 20 to 30% too narrow, by our tests."], "structure": {"cell": {"a": 5.754, "c": 9.923}, "sites": [["Mg", "2b", "1/3", "2/3", 0], ["Mg", "2b", "1/3", "2/3", 0.4355], ["Mo", "6c", 0.1455, 0.8545, 0.6968], ["O", "2a", 0, 0, 0.0543], ["O", "2b", "1/3", "2/3", 0.8024], ["O", "6c", 0.1674, 0.8326, 0.3138], ["O", "6c", 0.4875, 0.5125, 0.5806]], "relaxed_in": "r²SCAN", "starting_structure": "a measured one from the Crystallography Open Database"}, "values": {"host_band_gap_eV": 2.98, "stable_charges": [1, 0, -1], "transition_levels": [{"charges": "+1/0", "above_valence_band_eV": 1.73, "below_conduction_band_eV": 1.25}, {"charges": "0/-1", "above_valence_band_eV": 2.64, "below_conduction_band_eV": 0.35}], "formation_energy_with_fermi_level_at_valence_band_top_eV": {"+1": -0.67, "0": 1.07, "-1": 3.7}, "formation_energy_with_fermi_level_in_mid_gap_eV": 0.83, "growth_for_these_energies": {"favours_the_defect": "most", "chemical_potentials_from_elements_at_0_K_eV": {"H": -0.71}, "in_equilibrium_with": ["H₂ gas at 1000 K and 1 bar"]}, "unpaired_electrons": {"+1": 0, "0": 1, "-1": null}, "capture_of_a_carrier": {"charge_before": 0, "captures": "hole", "zero_phonon_line_eV": 1.73, "relaxation_energy_eV": 0.49, "mean_phonon_energy_meV": 78, "huang_rhys_factor": null, "classical_barrier_to_nonradiative_capture_eV": null, "emission_peak_if_radiative_eV": 1.24, "emission_width_at_300_K_eV": 0.48}}, "ground_state": {"method": "r²SCAN", "program": "our DFT code", "energy_above_hull_meV_per_atom": 0, "magnetic_order": "none"}, "notes_on_the_results": {"notes": ["Aligned by the mean electrostatic potential, HSE06's valence-band top lies 0.58 eV below r²SCAN's, and its conduction-band bottom 0.41 eV above r²SCAN's, whose gap is 1.99 eV with the supercell's settings. Unless it is said below, a deep level stays put while those edges move, so its depth changes by that edge's shift.", "At a charge of +1, it has 1 O at 1.07 Å. At a charge of 0, with one unpaired electron and 75% of the atoms' spin on two Mo, it has 1 O at 1.03 Å. At a charge of −1, it has 1 O at 1.03 Å.", "Where a closed shell's last filled and first empty orbitals lay close in energy and were at least partly localised, our DFT code relaxed it in r²SCAN both without spin and as a triplet. For the charge of −1, where they lay 0.16 eV apart, the triplet lies 0.39 eV higher than the closed shell once the spread carriers have moved with the band edges (0.02 eV lower before). So the spin at −1 is unsure in r²SCAN. No state with opposed spins and no net moment was sought.", "At a charge of 0 the defect can capture a hole from the valence-band top, which frees 1.73 eV. The atoms then move, by 1.0 amu^½ Å in mass-weighted distance, and give 0.49 eV to phonons, so the emission peaks at 1.24 eV. Of that relaxation, 0.19 eV is the correction for the cell's size, mostly for the ions' polarisation beyond it. The motion and its forces are only those within the cell. By the forces that set off that motion, the phonons' mean energy is 78 meV. That makes the band 0.46 eV wide at half its height in the cold, and 0.48 eV at 300 K. The classical barrier to capture and the Huang–Rhys factor are too sensitive to the small forces that were left on the initial structure to be given. Any error in HSE06's gap passes into these energies. Stiff modes rule the phonons' mean energy, so a Huang–Rhys factor made from it would be a lower bound. The hole is taken from its band's edge, though by this method it first traps itself in this crystal, by 0.61 eV, which would lower the zero-phonon line by as much. In our tests in GaN, this method's emission peaks were 0.15 to 0.9 eV too low.", "In r²SCAN the lowest state at a charge of −1 came from the proton's own structure, and lies 1.03 eV below the best from the other starting structures. From +1 to that state the H stays bonded to O, and the highest filled orbital then has its largest share, 27%, on one Mo.", "H is bonded at −1 as it is at +1, so it isn't a hydride there, and the two electrons are on the host.", "H₂ is taken as no richer than at 1000 K and 1 bar, and all else is at 0 K. Steam and hydrogen's other gaseous compounds are counted only as solids at 0 K, so in a crystal that hydrogen reduces easily the true formation energy is higher. With the Fermi level less than 0.67 eV above the valence-band top its energy is below zero, so it would form until it had pushed the Fermi level back.", "The level (0/−1) lies inside r²SCAN's own conduction band, and would leave the gap if it moved with that edge to HSE06's. By this method, the last electron at a charge of −1 is bound hardly more deeply, if at all, than one that traps itself in the perfect crystal, which gains 0.42 eV with its self-interaction avoided. So it may belong or pass to the host, and that charge may not be stable. Only its likeliest places were calculated, so a lower one may have been missed. Only the nearest neighbours are listed, so longer bonds may be left out. In such a compound of Mo, HSE06's gap may be too wide as well as too narrow, and the levels' depths err with it. The edges' error also passes into the formation energies of charged states, and of those with a shallow or localised carrier."]}, "run_times": {"this_property": ["Our DFT code, r²SCAN single point (26 atoms, 48 k-points): 14 s on 4 vCPUs (Intel Xeon).", "Our DFT code, HSE06 single point with band energies (26 atoms, 48 k-points, bands at 1 k-point): 59 s on 16 vCPUs (AMD EPYC).", "Our DFT code, r²SCAN single point with band energies (26 atoms, 75 k-points, bands at 4 k-points): 21 s on 4 vCPUs (Intel Xeon).", "Our DFT code, r²SCAN DFPT Γ-point phonons, permittivity and Born charges with their ground state (26 atoms, 75 k-points, further k-points of its own for the field's response): 3.0 min on 16 vCPUs (Intel Xeon).", "pydefect, finite-size charge corrections, 16 runs: 2 to 3 s each on 4 vCPUs (AMD EPYC), summing to 46 s.", "Our DFT code, r²SCAN relaxation of a supercell's atoms, to compare its spins, 2 runs (79 atoms, 1 k-point): 2.5 min (3 steps) and 11 min (spin-polarised, 5 steps) on 4 vCPUs (Intel Xeon).", "Its runs, timed or not, include those on the perfect crystal, and any on an element, but not those behind its hull of competing phases."]}}